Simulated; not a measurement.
{"formula": "W2Ni5Pt5", "space_group": "C2/m", "property": "electric field gradients and quadrupole couplings", "method": {"name": "r²SCAN", "program": "our DFT code", "known_error": "These runs use's own PAW data, which differ from the ground state's."}, "notes": ["The gradients are for atoms at rest. Vzz is the tensor's principal value of largest size. A coupling is the size of eQVzz/h, for the isotope's tabulated quadrupole moment Q (Stone, IAEA, INDC(NDS)-0833, 2021). A site's number counts its element's sites in the structure's order.", "Spin–orbit coupling is left out, which can move the gradients at and beside W and Pt. In our tests it moved some heavy elements' by next to nothing, and Bi's in Bi₂Se₃ by over half."], "caution": "Some of these results are doubtful; see the notes after them.", "values": {"sites": {"W": {"Vzz_1e21_V_per_m2": 5.75, "asymmetry": 0.82}, "Ni1": {"Vzz_1e21_V_per_m2": 3.67, "asymmetry": 0.43, "isotope": "61Ni", "quadrupole_coupling_size_MHz": 14.4, "highest_NQR_line_MHz": 7.4}, "Ni2": {"Vzz_1e21_V_per_m2": 3.37, "asymmetry": 0.34, "isotope": "61Ni", "quadrupole_coupling_size_MHz": 13.2, "highest_NQR_line_MHz": 6.73}, "Ni3": {"Vzz_1e21_V_per_m2": -1.59, "asymmetry": 0.73, "isotope": "61Ni", "quadrupole_coupling_size_MHz": 6.21, "highest_NQR_line_MHz": 3.37}, "Pt1": {"Vzz_1e21_V_per_m2": 8.34, "asymmetry": 0.95, "Vzz_axis": "along b"}, "Pt2": {"Vzz_1e21_V_per_m2": -5.48, "asymmetry": 0.87, "Vzz_axis": "at 48° to its shortest bond (to Ni)"}, "Pt3": {"Vzz_1e21_V_per_m2": 10.0, "asymmetry": 0.55, "Vzz_axis": "along b"}}}, "structure": {"cell": {"a": 11.211, "b": 3.73, "c": 8.518, "beta": 115.45}, "sites": [["W", "4i", 0.0861, 0, 0.7511], ["Ni", "2a", 0, 0, 0], ["Ni", "4i", 0.1657, 0, 0.505], ["Ni", "4i", 0.2624, 0, 0.262], ["Pt", "2d", 0, 0.5, 0.5], ["Pt", "4i", 0.3362, 0, 0.001], ["Pt", "4i", 0.4111, 0, 0.7437]], "relaxed_in": "r²SCAN", "starting_structure": "a calculated one from the Alexandria database"}, "ground_state": {"method": "r²SCAN", "program": "our DFT code", "energy_above_hull_meV_per_atom": 59, "magnetic_order": "none"}, "notes_on_the_results": {"notes": ["By Löwdin's projections in our DFT code, Pt1's d orbitals hold 8.90 electrons, and dxy + dx²−y² − (dxz + dyz)/2 − dz² is +0.02, with z along the axis of Vzz; Pt2's d orbitals hold 8.88 electrons, and dxy + dx²−y² − (dxz + dyz)/2 − dz² is −0.06, with z along the axis of Vzz; Pt3's d orbitals hold 8.97 electrons, and dxy + dx²−y² − (dxz + dyz)/2 − dz² is 0.00, with z along the axis of Vzz. These counts move charge from anions to cations, so they compare only between sites with like neighbours, and to about 0.03 electron. A positive imbalance makes Vzz more positive, but uneven p orbitals, which aren't counted, often outweigh it.", "The gradient at Pt1, Pt2 and Pt3 is what is left of large parts that cancel.", "The gradient at Ni1, Ni2 and Ni3 is less sure than the known error says. In our repeats of gradients over 0.3 × 10²¹ V/m² that passed our other checks, our DFT code's and VASP's sizes differed by over a quarter at 17 of 48 sites of Ni, against 4% of the sites of most other elements.", "At W, Ni1, Ni2 and Ni3, a coarser mesh of k-points may change the gradient by up to a quarter, or by 0.04 × 10²¹ V/m² where it is small.", "We haven't compared a gradient at W, Pt1, Pt2 and Pt3 with measurement, so the known error doesn't cover it.", "Where the asymmetry is near 1, Vzz's sign and axis say little."]}, "run_times": {"this_property": ["Our DFT code, r²SCAN single point with electric field gradients (12 atoms, 1,152 k-points): 4.4 min on 16 vCPUs (Intel Xeon).", "Our DFT code, r²SCAN single point with electric field gradients on a coarser k-mesh as a check (12 atoms, 600 k-points): 88 s on 4 vCPUs (Intel Xeon).", "Our DFT code, r²SCAN single point (12 atoms, 600 k-points): 32 s on 16 vCPUs (AMD EPYC).", "Together these used 85 vCPU-minutes."]}}